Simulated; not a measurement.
{"material": "amorphous SiO₂/largely crystalline HfO₂ with an oxide layer of 75% Ga and 25% Eu", "family": "dipole layers between amorphous silica and largely crystalline hafnia", "design": {"dopant": "Eu", "codopant": "Ga", "share": 75}, "added_cations_1e14_per_cm2": {"Eu": 1.81, "Ga": 5.44}, "method": "Learned potentials made this structure. NEP89 quenched the two films, and PET-MAD relaxed them, and then, with every mass set to 25 u, melted the middle of the stack at 5000 K, held it at 3200 K for 4.5 ps, cooled it to 1400 K in 9 ps and then to 100 K, and relaxed it. r²SCAN in VASP at 420 eV (PAW, Γ point, dipole correction) then relaxed it for up to 12 steps, towards 0.12 eV/Å. Atoms tagged 0 stayed where the potentials put them, and those tagged 2 moved as one body. A threshold shift is the vacuum step of a blank, which is the same stack with a layer of HfO₂, less this stack's. The learned potential is poor for open 4f shells, so it melted Y in place of Eu, and only the DFT relaxation tells the two apart. There Eu is trivalent, with its 4f electrons held in the core, so their levels are left out of the gap. Our DFT code has no PAW file of Eu, Gd or Yb with 4f in the core, so VASP calculated these cells. The undoped ones are our DFT code's.", "check_against_measurements": "This method missed its check: for six elements, differences between mean shifts were 0.32 V off, where 0.25 was allowed and predicting no change gives 0.44. That supports a large change's direction, and not its size. The other quantities are unchecked. No measured shift was compared for Eu. No measured shift was compared for Ga.", "limits": "There is no silicon channel, gate metal or fixed charge, and the layer was put at the interface by hand. The potentials have no explicit long-range electrostatics. PET-MAD's energies favour large dipoles more than r²SCAN's do, so it probably exaggerates differences between layers. The slab's free faces can set its gap. The melt's height is fixed by an assumed volume for each oxide, which the added thickness mostly repeats.", "note": "This is one small glass. Its step scatters from glass to glass by 0.6 to 1.2 V, depending on the layer, so only the mean of many is a prediction. A state's shares are of its weight inside VASP's PAW spheres, and another division would give other shares.", "zero_of_the_shifts": "The blank only adds HfO₂ to HfO₂, which should shift nothing, yet its vacuum step lies 0.26 ± 0.05 V from that of the stack with no layer, for an unknown cause. So the zero of these shifts is unsure by about that much, and those from the blank were mostly more negative than the measured ones. This layer's mean shift is negative from the blank and positive from the stack with no layer, so the calculation doesn't show which way it moves a threshold.", "threshold_shift_of_all_cells_V": {"mean": -0.096, "standard_error": 0.076, "cells": 128, "mean_from_the_stack_with_no_layer": 0.169}, "r2SCAN": {"vacuum_step_hafnia_less_silica_eV": -2.368, "slab_gap_eV": 3.447, "highest_filled_state_shares": {"Si": 0.0, "O": 0.95, "Hf": 0.02, "Eu": 0.0, "Ga": 0.03}, "lowest_empty_state_shares": {"Si": 0.0, "O": 0.26, "Hf": 0.45, "Eu": 0.1, "Ga": 0.2}, "threshold_shift_V": 0.346, "largest_force_left_eV_per_angstrom": 0.162, "dopants": {"Eu": {"effective_coordination_number": 5.47, "oxygen_bond_angstrom": 2.352, "share_of_its_oxygens_on_Si": 0.27, "share_of_its_oxygens_on_Hf": 0.45}, "Ga": {"effective_coordination_number": 4.21, "oxygen_bond_angstrom": 1.887, "share_of_its_oxygens_on_Si": 0.16, "share_of_its_oxygens_on_Hf": 0.63}}, "Si_O_Si_bridges": 44, "oxygens_on_one_Si": 8, "O_O_bonds": 0}, "structure_from_the_learned_potentials": {"cell_angstrom": [10.5, 10.5, 29.0], "elements": "Si O O Si O O Si O O O O O O O O O O O Si Si O Si O O O O Si Si O O Si O O Si Si O Si O Si Si O O O O Si Si O O O O O O O Si Si O O O Si Si Si O O Si O O O Si O O O Si O Hf Hf O Hf O O O Hf O O Hf O O O O O O Hf Hf Hf O O O O Hf O Hf Hf O O Hf Hf O O Hf O Hf Hf O Hf O Hf O Hf O O O O O Hf O O Hf O O O Hf O O O O O O O O O O O Hf O Hf O O O O O Eu Ga O Ga Ga Eu O O Ga O Ga Ga O O O", "tags": "11011001011100100110111101100100010001010000011110010010001101101000101011122212211221222112121122221112122112222112111122112212112121122122111211111111111111111111", "positions_angstrom": [[4.464, 10.285, 11.622], [3.332, 6.621, 10.034], [6.627, 9.704, 5.604], [8.544, 3.527, 11.393], [5.059, 6.513, 12.471], [6.718, 4.893, 7.798], [4.509, 2.993, 8.511], [5.872, 2.947, 9.357], [7.6, 8.615, 7.896], [0.378, 0.691, 12.693], [2.39, 6.324, 12.487], [7.301, 10.235, 10.255], [5.556, 5.339, 5.46], [1.045, 4.351, 6.121], [4.203, 9.852, 10.072], [8.348, 3.036, 8.461], [1.243, 9.675, 5.735], [7.667, 4.555, 10.429], [1.985, 6.285, 10.915], [0.204, 8.68, 6.511], [5.208, 8.99, 12.237], [7.251, 0.66, 11.641], [3.818, 5.661, 14.68], [7.412, 7.544, 12.813], [4.457, 6.346, 7.58], [7.78, 2.128, 11.278], [7.743, 7.496, 14.385], [7.862, 9.688, 6.68], [9.864, 2.401, 6.424], [8.354, 8.85, 14.995], [4.021, 10.445, 8.62], [7.293, 3.114, 6.013], [2.915, 6.08, 5.487], [0.943, 3.32, 10.102], [3.371, 5.82, 8.643], [4.822, 3.277, 6.931], [7.117, 3.914, 9.041], [0.955, 10.011, 10.419], [1.555, 5.878, 6.377], [3.71, 6.711, 13.409], [3.652, 4.265, 9.06], [3.831, 10.454, 5.5], [1.917, 5.953, 7.958], [3.85, 1.557, 8.71], [6.113, 4.17, 6.459], [1.468, 0.609, 11.531], [6.613, 7.717, 10.343], [0.942, 0.681, 15.368], [5.609, 0.907, 11.866], [1.891, 1.73, 6.353], [5.171, 9.845, 7.639], [1.71, 2.051, 10.777], [8.015, 0.734, 7.169], [0.844, 2.901, 6.857], [6.07, 7.67, 11.891], [9.223, 9.119, 6.003], [2.683, 10.059, 7.785], [0.941, 3.118, 8.471], [0.241, 8.715, 9.747], [7.641, 8.78, 9.588], [2.395, 0.167, 6.298], [1.515, 4.776, 10.564], [8.102, 0.119, 12.901], [8.362, 2.306, 6.99], [0.914, 7.393, 10.426], [4.749, 7.971, 5.581], [0.517, 7.113, 6.119], [4.431, 6.442, 5.966], [9.167, 8.498, 10.055], [0.293, 8.938, 8.118], [9.972, 3.334, 10.706], [5.069, 9.499, 6.04], [8.918, 0.803, 15.916], [6.255, 2.016, 19.39], [9.014, 0.297, 17.982], [3.619, 9.115, 21.72], [4.736, 7.367, 22.009], [6.101, 0.364, 23.481], [2.291, 7.527, 19.384], [3.617, 5.62, 21.721], [4.734, 0.366, 22.006], [3.404, 8.184, 13.99], [8.321, 3.718, 15.971], [7.4, 9.109, 23.11], [3.619, 2.118, 21.719], [10.277, 7.277, 19.88], [8.869, 5.613, 21.721], [6.145, 2.11, 21.523], [8.544, 0.36, 23.532], [5.272, 5.741, 17.66], [9.064, 7.346, 18.273], [2.151, 9.114, 23.114], [1.22, 5.571, 19.405], [3.295, 3.868, 23.533], [4.823, 2.269, 17.926], [4.962, 3.961, 19.816], [8.544, 3.858, 23.53], [4.734, 3.868, 22.007], [8.548, 7.362, 23.538], [7.396, 2.109, 23.107], [9.783, 10.36, 14.189], [2.561, 7.881, 16.603], [0.483, 3.965, 15.131], [2.148, 2.116, 23.109], [3.869, 7.31, 18.043], [0.852, 3.866, 23.483], [8.87, 9.109, 21.72], [1.154, 9.198, 19.452], [2.168, 0.357, 19.111], [9.988, 7.361, 22.012], [9.984, 3.861, 22.007], [0.899, 9.104, 21.53], [7.399, 5.61, 23.11], [10.496, 2.228, 17.731], [6.319, 9.149, 19.402], [3.3, 7.368, 23.54], [2.315, 9.348, 15.171], [7.562, 7.38, 19.63], [6.355, 7.44, 15.335], [5.118, 0.317, 19.916], [6.147, 9.108, 21.526], [6.107, 7.362, 23.483], [1.106, 1.992, 19.456], [2.224, 3.649, 19.525], [6.102, 3.864, 23.481], [2.148, 5.616, 23.113], [10.178, 0.416, 19.825], [0.895, 2.11, 21.525], [7.556, 0.295, 19.433], [8.952, 3.891, 18.13], [6.146, 5.611, 21.525], [2.602, 3.276, 16.635], [0.896, 5.61, 21.527], [7.881, 5.664, 17.769], [10.479, 5.668, 17.791], [3.294, 0.367, 23.531], [8.868, 2.109, 21.717], [2.802, 5.477, 17.995], [0.857, 7.361, 23.488], [0.853, 0.366, 23.482], [7.851, 9.012, 17.688], [6.394, 5.615, 19.401], [4.99, 7.334, 19.856], [9.984, 0.36, 22.008], [2.968, 0.179, 12.152], [10.328, 9.08, 17.943], [5.275, 8.761, 17.663], [7.798, 2.122, 17.875], [7.491, 3.871, 19.549], [6.34, 5.156, 15.814], [1.09, 2.328, 16.047], [8.662, 4.014, 12.916], [6.594, 9.111, 16.224], [7.447, 1.963, 15.928], [2.037, 5.384, 15.908], [3.548, 0.324, 15.643], [5.851, 2.917, 15.514], [4.731, 1.516, 16.172], [10.215, 3.926, 19.81], [9.299, 4.416, 14.527], [3.667, 3.714, 18.321], [8.43, 6.078, 14.822], [0.537, 8.857, 14.4], [6.297, 0.415, 16.139]]}, "structure_after_r2SCAN": {"cell_angstrom": [10.5, 10.5, 29.0], "elements": "Si O O Si O O Si O O O O O O O O O O O Si Si O Si O O O O Si Si O O Si O O Si Si O Si O Si Si O O O O Si Si O O O O O O O Si Si O O O Si Si Si O O Si O O O Si O O O Si O Hf Hf O Hf O O O Hf O O Hf O O O O O O Hf Hf Hf O O O O Hf O Hf Hf O O Hf Hf O O Hf O Hf Hf O Hf O Hf O Hf O O O O O Hf O O Hf O O O Hf O O O O O O O O O O O Hf O Hf O O O O O Eu Ga O Ga Ga Eu O O Ga O Ga Ga O O O", "tags": "11011001011100100110111101100100010001010000011110010010001101101000101011122212211221222112121122221112122112222112111122112212112121122122111211111111111111111111", "positions_angstrom": [[4.379, 10.279, 11.603], [3.277, 6.629, 10.034], [6.627, 9.704, 5.604], [8.477, 3.505, 11.316], [4.997, 6.516, 12.316], [6.718, 4.893, 7.798], [4.509, 2.993, 8.511], [5.867, 2.96, 9.363], [7.6, 8.615, 7.896], [0.278, 0.811, 12.612], [2.297, 6.268, 12.454], [7.151, 10.247, 10.139], [5.556, 5.339, 5.46], [1.045, 4.351, 6.121], [4.113, 9.824, 10.068], [8.348, 3.036, 8.461], [1.243, 9.675, 5.735], [7.672, 4.603, 10.387], [1.902, 6.285, 10.864], [0.204, 8.68, 6.511], [5.215, 9.019, 12.197], [7.112, 0.689, 11.492], [3.803, 5.66, 14.517], [7.388, 7.51, 12.624], [4.457, 6.346, 7.58], [7.715, 2.118, 11.11], [7.681, 7.538, 14.201], [7.862, 9.688, 6.68], [9.864, 2.401, 6.424], [8.354, 8.838, 14.798], [4.021, 10.445, 8.62], [7.293, 3.114, 6.013], [2.915, 6.08, 5.487], [0.912, 3.313, 10.088], [3.371, 5.82, 8.643], [4.822, 3.277, 6.931], [7.117, 3.914, 9.041], [0.902, 10.03, 10.403], [1.555, 5.878, 6.377], [3.666, 6.721, 13.255], [3.652, 4.265, 9.06], [3.831, 10.454, 5.5], [1.917, 5.953, 7.958], [3.85, 1.557, 8.71], [6.113, 4.17, 6.459], [1.405, 0.638, 11.494], [6.528, 7.719, 10.22], [0.648, 0.545, 15.293], [5.488, 0.953, 11.776], [1.891, 1.73, 6.353], [5.171, 9.845, 7.639], [1.722, 2.066, 10.754], [8.015, 0.734, 7.169], [0.844, 2.901, 6.857], [6.018, 7.68, 11.764], [9.223, 9.119, 6.003], [2.683, 10.059, 7.785], [0.941, 3.118, 8.471], [0.184, 8.738, 9.737], [7.585, 8.792, 9.541], [2.395, 0.167, 6.298], [1.452, 4.781, 10.521], [7.954, 0.128, 12.744], [8.362, 2.306, 6.99], [0.834, 7.403, 10.417], [4.749, 7.971, 5.581], [0.517, 7.113, 6.119], [4.431, 6.442, 5.966], [9.105, 8.577, 10.065], [0.293, 8.938, 8.118], [9.958, 3.313, 10.758], [5.069, 9.499, 6.04], [8.61, 0.844, 15.598], [5.884, 2.006, 19.009], [8.576, 0.262, 17.603], [3.172, 9.127, 21.311], [4.29, 7.379, 21.6], [5.655, 0.376, 23.072], [1.822, 7.525, 18.999], [3.171, 5.632, 21.312], [4.287, 0.378, 21.597], [3.351, 8.182, 13.823], [8.005, 3.71, 15.723], [6.953, 9.121, 22.701], [3.172, 2.13, 21.31], [9.815, 7.289, 19.488], [8.423, 5.625, 21.312], [5.699, 2.122, 21.114], [8.097, 0.372, 23.123], [4.837, 5.748, 17.318], [8.608, 7.344, 17.883], [1.704, 9.126, 22.705], [0.77, 5.566, 19.01], [2.848, 3.88, 23.124], [4.507, 2.323, 17.556], [4.516, 4.001, 19.458], [8.097, 3.87, 23.122], [4.287, 3.881, 21.598], [8.102, 7.374, 23.129], [6.95, 2.121, 22.698], [9.608, 10.342, 13.967], [2.182, 7.873, 16.246], [0.239, 3.887, 14.817], [1.702, 2.128, 22.7], [3.425, 7.288, 17.717], [0.406, 3.878, 23.074], [8.424, 9.121, 21.311], [0.693, 9.193, 19.052], [1.72, 0.339, 18.728], [9.541, 7.373, 21.603], [9.537, 3.873, 21.598], [0.453, 9.117, 21.121], [6.952, 5.622, 22.701], [10.147, 2.311, 17.37], [5.869, 9.162, 19.019], [2.854, 7.38, 23.131], [2.086, 9.355, 14.832], [7.108, 7.399, 19.24], [6.195, 7.525, 14.999], [4.684, 0.326, 19.522], [5.7, 9.12, 21.117], [5.66, 7.374, 23.074], [0.69, 1.987, 19.074], [1.79, 3.642, 19.121], [5.656, 3.876, 23.072], [1.702, 5.629, 22.704], [9.74, 0.425, 19.425], [0.449, 2.122, 21.116], [7.115, 0.278, 19.061], [8.539, 3.892, 17.794], [5.7, 5.624, 21.116], [2.363, 3.25, 16.244], [0.45, 5.622, 21.118], [7.446, 5.654, 17.452], [10.028, 5.654, 17.437], [2.848, 0.38, 23.122], [8.422, 2.121, 21.308], [2.364, 5.482, 17.632], [0.41, 7.373, 23.079], [0.406, 0.378, 23.073], [7.392, 9.016, 17.331], [5.973, 5.617, 19.025], [4.541, 7.356, 19.484], [9.538, 0.372, 21.599], [2.873, 0.135, 12.157], [9.873, 9.063, 17.566], [4.802, 8.753, 17.293], [7.443, 2.104, 17.551], [7.041, 3.866, 19.181], [5.961, 5.173, 15.442], [0.804, 2.288, 15.756], [8.365, 3.962, 12.836], [6.087, 9.141, 15.912], [7.125, 1.964, 15.557], [1.766, 5.402, 15.457], [3.281, 0.363, 15.227], [5.552, 2.919, 15.093], [4.386, 1.605, 15.795], [9.79, 3.926, 19.459], [9.053, 4.442, 14.38], [3.283, 3.732, 17.959], [8.315, 6.127, 14.708], [0.423, 8.853, 13.915], [5.955, 0.447, 15.854]]}, "run_times": ["melt and quench of 2 cells with the learned potential PET-MAD, 64 runs (164 atoms): 3,142 to 5,667 s each on 4 vCPUs (AMD EPYC).", "r²SCAN relaxation in VASP, 128 runs (164 atoms): 1,102 to 7,473 s each on 16 vCPUs (AMD EPYC, Intel Xeon).", "HSE06 single point in VASP, 4 runs (164 atoms): 1,458 to 1,995 s each on 16 vCPUs (AMD EPYC, Intel Xeon)."]}